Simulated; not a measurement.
{"formula": "CsRb2CdH5", "space_group": "I4/mcm", "property": "point defect", "of": {"defect": "Rb on Cd's site"}, "method": {"name": "HSE06 supercell at one k-point, with the atoms held where r²SCAN left them after a search in PBEsol, and corrected for its size", "program": "VASP 6.6.1, with our DFT code for the band gap and the permittivities, and pydefect 0.10.1 for the correction"}, "notes": ["Charges from +3 to −1 were calculated, in a supercell of 72 atoms whose images lie 11.4 Å apart. There, at one mean-value k-point, away from Γ, VASP relaxed 19 defect structures with PBEsol, and then, with r²SCAN, the best at each charge that the defect held. A relaxation stops, often at its first step in the second functional, once it is predicted to gain under 4 meV more in the first or 8 meV in the second, and that gain is counted. One that runs out of steps may have up to 50 meV left. The size correction (after Kumagai and Oba) uses a static permittivity of 7.4 to 8.1 by axis.", "This Rb has no valence electron left to give once the defect's charge is −1, so at +1 and +3 the further holes are on the host's atoms. Only the nearest neighbours are listed, so longer bonds may be left out.", "The remaining notes are on the crystal's structure and ground state.", "The gap in r²SCAN is typically 20 to 30% too narrow, by our tests."], "caution": "Some of these results are doubtful; see the notes after them.", "structure": {"cell": {"a": 8.079, "c": 12.334}, "sites": [["Cs", "4a", 0, 0, 0.25], ["Rb", "8h", 0.1804, 0.6804, 0], ["Cd", "4b", 0, 0.5, 0.25], ["H", "4c", 0, 0, 0], ["H", "16l", 0.1269, 0.6269, 0.3413]], "relaxed_in": "r²SCAN", "starting_structure": "a calculated one from the Alexandria database"}, "values": {"host_band_gap_eV": 3.79, "stable_charges": [3, 1, -1], "transition_levels": [{"charges": "+3/+1", "above_valence_band_eV": 1.28, "below_conduction_band_eV": 2.51}, {"charges": "+1/-1", "above_valence_band_eV": 2.22, "below_conduction_band_eV": 1.56}]}, "ground_state": {"method": "r²SCAN", "program": "our DFT code", "energy_above_hull_meV_per_atom": 0, "magnetic_order": "none"}, "notes_on_the_results": {"notes": ["VASP then ran HSE06 on five of the defect's structures and on the perfect cell, with the atoms held. Those are the states that were stable in r²SCAN or might become so, and the hybrid hasn't tested any other charge. The valence-band top is the perfect cell's highest level, moved by r²SCAN's step from its k-point to the true top, and the gap of 3.8 eV is HSE06's by our DFT code.", "As the Fermi level rises through the gap, the defect's charge goes from +3 to +1, then −1. (+3/+1) lies 1.28 eV above the valence-band top and 2.51 eV below the conduction-band bottom. It takes more than one electron at once (negative U), and there the charge +2 lies 0.35 eV higher. (+1/−1) lies 2.22 eV above the valence-band top and 1.56 eV below the conduction-band bottom. It takes more than one electron at once (negative U), and there the charge 0 lies 0.36 eV higher.", "Counting from the valence-band top, the study from r²SCAN's energies, in the same gap, has (+3/+1) at 1.15 eV; (+1/0) at 1.72 eV; (0/−1) unsettled at 2.62 eV. That study's energy at a charge of 0 isn't plain r²SCAN's, whose self-interaction tends to spread a carrier. The trapped electron's energy is taken from its orbital, as calculated in the same structure without that carrier. Not all of that study's levels are settled.", "At a charge of −1, it has 4 H at 2.46 to 2.55 Å, where Cd had 4 H at 1.84 Å, and lies 0.3 Å off the site, and 3 H atoms have moved 0.7 to 0.9 Å away from the defect's site. At a charge of +1, it has 4 H at 2.61 to 3.03 Å, where Cd had 4 H at 1.84 Å (of which 1 H is now 3.78 Å away), and lies 1.0 Å off the site, and one H atom has moved 3.2 Å away from the defect's site, and two H have formed a bond of 0.76 Å. At a charge of +3, it has 5 H at 2.62 to 3.14 Å, where Cd had 4 H at 1.84 Å (of which 2 H are now 3.30 to 3.50 Å away), and lies 1.5 Å off the site, and 2 H atoms have moved 2.6 to 3.3 Å off their sites, and two H have formed a bond of 0.76 Å.", "At a charge of +3, HSE06 leaves a force of 0.9 eV/Å, net of any in the perfect cell, on an atom, so that state might gain up to some tenths of an eV by relaxing. With self-interaction taken out, the study in r²SCAN traps an electron 2.07 eV from the conduction-band bottom, at a charge of 0. Methods can differ by half an eV or more on such a carrier, even on one structure.", "At a charge of −1 at least one starting structure didn't settle, or rearranged the whole cell, and is left out.", "HSE06 often makes so wide a gap too narrow, by a few tenths of an eV or, in the widest, by over 2 eV, so levels may lie further from one edge or both than is given, and one just inside the true gap may be missed."], "on_the_method": {"known_error": "This sort of defect wasn't checked systematically, but donors' levels deeper than 0.1 eV were 0.3 eV from measured ones on average, and anion vacancies' 0.5 eV."}}, "run_times": {"this_property": ["Our DFT code, r²SCAN single point (18 atoms, 3×3×3 k-mesh): 7 s on 4 vCPUs (Intel Xeon).", "Our DFT code, HSE06 single point with band energies (18 atoms, 16 k-points, bands at 1 k-point): 44 s on 16 vCPUs (Intel Xeon).", "Our DFT code, r²SCAN single point with band energies (18 atoms, 75 k-points, bands at 4 k-points): 11 s on 4 vCPUs (Intel Xeon).", "Our DFT code, r²SCAN DFPT Γ-point phonons, permittivity and Born charges with their ground state (18 atoms, 3×3×3 k-mesh, further k-points of its own for the field's response): 42 s on 16 vCPUs (Intel Xeon).", "pydefect, finite-size charge corrections, 26 runs: 1 to 3 s each on 4 vCPUs, summing to 58 s.", "Its runs, timed or not, include those on the perfect crystal, and the semilocal search for the defect's structures."]}}